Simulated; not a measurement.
{"formula": "Bi(HSeO3)(SeO3)", "space_group": "Cmc2_1", "property": "effective masses", "method": {"name": "r²SCAN+rVV10 without spin–orbit coupling or phonons, as the bare bands' conductivity masses, averaged over each edge's carriers at 300 K", "program": "The DFT code and BoltzTraP2 26.3.1", "known_error": "Without spin–orbit coupling, masses in compounds of Tl, Pb, Bi, Po or At can be far off, and in our tests on two lead chalcogenides were about four times the measured ones or more."}, "notes": ["The layers lie in the ab plane.", "A carrier's mass is the harmonic mean over directions.", "The distance to the next band is the least at one k-point, among the states within 0.1 eV of the edge.", "Spin–orbit coupling on its heavy atoms can change the masses markedly.", "Coordinates of k are in the reciprocal axes of the conventional cell.", "The remaining notes are on the crystal's structure and ground state.", "Without spin–orbit coupling, a wide gap in r²SCAN+rVV10 of an oxide of Bi is typically within about 10% of the measured edge of absorption.", "With spin–orbit coupling a gap in r²SCAN+rVV10 is usually too narrow, so it needn't be nearer the real one than the gap without."], "caution": "Some of these results are doubtful; see the notes after them.", "structure": {"cell": {"a": 5.704, "b": 6.706, "c": 17.17}, "sites": [["Bi", "4a", 0, -0.0634, 0], ["H", "4a", 0, 0.2844, 0.2859], ["Se", "4a", 0, 0.3576, 0.1072], ["Se", "4a", 0, 0.5528, 0.3684], ["O", "4a", 0, 0.2602, 0.0119], ["O", "4a", 0, 0.4268, 0.2756], ["O", "8b", 0.2289, 0.4317, 0.4084], ["O", "8b", 0.2296, 0.4848, 0.5952]], "relaxed_in": "r²SCAN+rVV10", "starting_structure": "a calculated one from the Materials Cloud three-dimensional crystals database, as copied in the data set Massive Atomic Diversity"}, "values": {"electron_mass_mₑ": 1.7, "electron_masses_by_direction_mₑ": {"along a": 1.2, "along b": 1.6, "along c": 3.2}, "electron_mass_within_layers_mₑ": 1.4, "electron_density_of_states_mass_mₑ": 1.9, "effective_density_of_conduction_states_at_300_K_per_cm3": 6.7e+19, "conduction_bottom_at": "Γ", "distance_to_the_next_conduction_band_eV": 0.0, "hole_mass_mₑ": 2.3, "hole_masses_by_direction_mₑ": {"along a": 1.9, "along b": 1.9, "along c": 4.3}, "hole_mass_within_layers_mₑ": 1.9, "hole_density_of_states_mass_mₑ": 3.5, "effective_density_of_valence_states_at_300_K_per_cm3": 1.7e+20, "valence_top_at": "near k = (0.62, 0, 0)", "distance_to_the_next_valence_band_eV": 0.0}, "ground_state": {"method": "r²SCAN+rVV10", "program": "dft", "energy_above_hull_meV_per_atom": 49, "magnetic_order": "none"}, "notes_on_the_results": {"notes": ["With spin–orbit coupling the conduction bottom is at a point near k = (0, 0.17, 0), so the electrons' masses may differ from these.", "The remaining notes are on the crystal's structure and ground state.", "The crystal's relaxation moved far from the starting structure.", "Another structure of this formula, in space group Cc, lies 22 meV per atom below the crystal."]}, "run_times": {"this_property": ["r²SCAN+rVV10 single point with band energies, 6 runs (20 atoms, 32 k-points): from 10 s (bands at 49 k-points) to 52 s (bands at 251 k-points) on 16 vCPUs (AMD EPYC), summing to 3.5 min.", "r²SCAN+rVV10 single point with band energies (20 atoms, 32 k-points, bands at 1 k-point): 13 s on 4 vCPUs (AMD EPYC).", "BoltzTraP2, band interpolation and Boltzmann transport (20 atoms, 8 bands, 574 irreducible k-points): 26 s on 4 vCPUs (AMD EPYC).", "Together these used 59 vCPU-minutes."]}}